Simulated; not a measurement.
{"formula": "La6MgSn2S14", "space_group": "P3", "property": "second-order optical susceptibility", "method": {"name": "r²SCAN perturbation theory to third order, for the electrons at low frequency with the ions held", "program": "The DFT code, with our own scripts for the figures over directions", "known_error": "In our tests on 17 crystals with gaps over 1.5 eV in r²SCAN, a main entry was typically 15% from the one measured with infrared light and at worst 3 times it, in NaNO₂, and small entries were far rougher."}, "notes": ["The response has local fields but no excitons, and keeps r²SCAN's own gap, which is about 2.5 eV on its k-mesh, though a mesh can miss the band edges.", "d is half of χ⁽²⁾, in Voigt's notation with x along a and z along c. Symmetry, and Kleinman's at low frequency, gives the entries that aren't listed, and all change sign in the inverted crystal.", "A powder's d is Kurtz and Perry's root mean square over orientations, which ignores phase matching. The largest d is a size, without its sign.", "Where a cation has a lone pair, as Pb, Bi and Sn can, r²SCAN can greatly overstate the polar distortion, as it did in PbTiO₃ and Sn₂P₂S₆.", "The values leave out spin–orbit coupling.", "The remaining notes are on the crystal's structure and ground state.", "The gap in r²SCAN is typically 20 to 30% too narrow, by our tests."], "structure": {"cell": {"a": 10.38, "c": 6.04}, "sites": [["La", "3d", 0.1323, 0.3577, 0], ["La", "3d", 0.356, 0.2226, 0.4949], ["Mg", "1a", 0, 0, 0.7741], ["Sn", "1b", "1/3", "2/3", 0.4249], ["Sn", "1c", "2/3", "1/3", 0.9164], ["S", "1b", "1/3", "2/3", 0.8137], ["S", "1c", "2/3", "1/3", 0.3061], ["S", "3d", 0.0928, 0.5782, 0.2589], ["S", "3d", 0.0944, 0.2452, 0.5405], ["S", "3d", 0.2456, 0.1537, 0.0111], ["S", "3d", 0.5164, 0.0923, 0.7523]], "relaxed_in": "r²SCAN", "starting_structure": "a guess, made by putting other elements into another crystal's structure, and relaxing or resizing it with learned potentials"}, "values": {"powder_d_pm_per_V": 4.24, "largest_d_with_pump_and_harmonic_polarised_alike_pm_per_V": 4.93, "light_polarised_for_that_d": "along c", "d_pm_per_V": {"d33": 4.93, "d31": -4.43, "d22": 0.34, "d11": -0.19}, "refractive_indices_for_light_polarised": {"across c": 2.531, "along c": 2.552}, "miller_ratio_pm_per_V": 0.026}, "ground_state": {"method": "r²SCAN", "program": "dft", "energy_above_hull_meV_per_atom": 0, "magnetic_order": "none"}, "notes_on_the_results": {"notes": ["Miller's ratio is the powder's d over the cube of the mean linear susceptibility. The run bounds its own numerical error at 0.01 pm/V in an entry of d."]}, "run_times": {"this_property": ["r²SCAN DFPT Raman tensors and χ⁽²⁾ with their ground state (23 atoms, 36 k-points, further k-points of its own for the field's response): 5.6 min on 16 vCPUs (Intel Xeon)."]}}